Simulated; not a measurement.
{"formula": "In3AlF6", "space_group": "Immm", "property": "spin–orbit splittings at the band edges", "method": {"name": "r²SCAN with spin–orbit coupling", "program": "dft", "known_error": "In our tests on 11 semiconductors with no atom heavier than tellurium, r²SCAN's split-off energies were typically 5% under the measured ones (in Carrier and Wei, arXiv:cond-mat/0403409), while its gaps are usually too narrow, and its spin splittings have had only one test against measurement (Sakano et al., arXiv:1205.3005)."}, "notes": ["The bands, and so the gap, were made self-consistent with spin–orbit coupling, with no atom moved.", "The crystal has an inversion, which with time reversal keeps every level twofold, so no band's spins are split.", "Coordinates of k are in the reciprocal axes of the conventional cell.", "The remaining notes are on the crystal's structure and ground state.", "The gap of a halide in r²SCAN is typically 25 to 35% too narrow, by our tests."], "structure": {"cell": {"a": 5.547, "b": 7.156, "c": 8.97}, "sites": [["In", "2a", 0, 0, 0], ["In", "4j", 0.5, 0, 0.2901], ["Al", "2c", 0.5, 0.5, 0], ["F", "4i", 0, 0, 0.2998], ["F", "8n", 0.2572, 0.3279, 0]], "relaxed_in": "r²SCAN", "starting_structure": "a calculated one, made by putting other elements into a structure from the Materials Project or the Crystallography Open Database and relaxing it with the learned potential PET-OMat"}, "values": {"r²SCAN_gap_without_the_coupling_eV": 3.05, "r²SCAN_gap_with_the_coupling_eV": 3.03, "valence_top_at": "zone-boundary point k = (0, 0.5, 0.5)", "conduction_bottom_at": "near k = (0.28, 0.76, 0)", "valence_spin_splitting_meV": 0, "valence_spin_splitting_coefficient_α_eV_Å": 0, "conduction_spin_splitting_meV": 0, "conduction_spin_splitting_coefficient_α_eV_Å": 0}, "ground_state": {"method": "r²SCAN", "program": "dft", "energy_above_hull_meV_per_atom": 86, "magnetic_order": "none"}, "notes_on_the_results": {"notes": ["Without the coupling, neither edge is a threefold level that lies clear of the other bands, so no split-off energy is given."]}, "run_times": {"this_property": ["r²SCAN+SOC single point with band energies (10 atoms, 4×4×4 k-mesh, with a search for the band edges over many further k-points): 9 s on 16 vCPUs (AMD EPYC)."]}}